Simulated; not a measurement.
{"formula": "KSrScCl6", "space_group": "P-31c", "property": "electric field gradients and quadrupole couplings", "method": {"name": "r²SCAN+rVV10", "program": "dft", "known_error": "In our tests on 74 crystals, 83 quadrupole couplings of various elements lay typically 10% from the measured ones, and within 25% four times in five, though small ones can be far off."}, "notes": ["The gradients are for atoms at rest. Vzz is the tensor's principal value of largest size. A coupling is the size of eQVzz/h, for the isotope's tabulated quadrupole moment Q (Stone, IAEA, INDC(NDS)-0833, 2021).", "The remaining notes are on the crystal's structure and ground state.", "The gap of a halide in r²SCAN+rVV10 is typically 25 to 35% too narrow, by our tests."], "structure": {"cell": {"a": 7.104, "c": 12.389}, "sites": [["K", "2b", 0, 0, 0], ["Sr", "2c", "1/3", "2/3", 0.25], ["Sc", "2d", "2/3", "1/3", 0.25], ["Cl", "12i", 0.0408, 0.3864, 0.6334]], "relaxed_in": "r²SCAN+rVV10", "starting_structure": "a calculated one from the Alexandria database"}, "values": {"sites": {"K": {"Vzz_1e21_V_per_m2": 0.34, "asymmetry": 0.0, "isotope": "39K", "quadrupole_coupling_size_MHz": 0.494, "highest_NQR_line_MHz": 0.247}, "Sr": {"Vzz_1e21_V_per_m2": 3.34, "asymmetry": 0.0, "isotope": "87Sr", "quadrupole_coupling_size_MHz": 24.7, "highest_NQR_line_MHz": 4.11}, "Sc": {"Vzz_1e21_V_per_m2": -0.047, "asymmetry": 0.0, "isotope": "45Sc", "quadrupole_coupling_size_MHz": 0.251, "highest_NQR_line_MHz": 0.054}, "Cl": {"Vzz_1e21_V_per_m2": 4.88, "asymmetry": 0.66, "Vzz_axis": "towards a neighbouring Sc", "isotope": "35Cl", "quadrupole_coupling_size_MHz": 9.64, "highest_NQR_line_MHz": 5.16}}}, "ground_state": {"method": "r²SCAN+rVV10", "program": "dft", "energy_above_hull_meV_per_atom": 33, "magnetic_order": "none"}, "notes_on_the_results": {"notes": ["By Löwdin's projections, Cl's p orbital along the axis of Vzz holds 1.79 electrons, and the two across it 1.87 each on average. These counts move charge from anions to cations, so they compare only between sites with like neighbours, and to about 0.03 electron. In our tests an imbalance of under 0.2 electron followed the gradient poorly."]}, "run_times": {"this_property": ["r²SCAN+rVV10 single point with electric field gradients (18 atoms, 75 k-points): 34 s on 4 vCPUs (Intel Xeon).", "r²SCAN+rVV10 single point (18 atoms, 75 k-points): 45 s on 4 vCPUs (Intel Xeon).", "Together these used 5.3 vCPU-minutes."]}}